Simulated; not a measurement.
{"formula": "LuNi4P2", "space_group": "P4_2/mnm", "property": "electric field gradients and quadrupole couplings", "method": {"name": "r²SCAN", "program": "our DFT code", "known_error": "In our tests on 74 crystals, 83 quadrupole couplings of various elements lay typically 10% from the measured ones, and within 25% four times in five, though small ones can be far off."}, "notes": ["The gradients are for atoms at rest. Vzz is the tensor's principal value of largest size. A coupling is the size of eQVzz/h, for the isotope's tabulated quadrupole moment Q (Stone, IAEA, INDC(NDS)-0833, 2021).", "Spin–orbit coupling is left out, which can move the gradients at and beside Lu. In our tests it moved some heavy elements' by next to nothing, and Bi's in Bi₂Se₃ by over half.", "The gradient at Ni is less sure than the known error says. In our repeats of gradients over 0.3 × 10²¹ V/m² that passed our other checks, our DFT code's and VASP's sizes differed by over a quarter at 17 of 48 sites of Ni and 12 of 44 of Ir, against 4% of all others."], "caution": "Some of these results are doubtful; see the notes after them.", "structure": {"cell": {"a": 6.993, "c": 3.545}, "sites": [["Lu", "2a", 0, 0, 0], ["Ni", "8i", 0.1656, 0.5829, 0], ["P", "4f", 0.2795, 0.2795, 0]], "relaxed_in": "r²SCAN", "starting_structure": "a calculated one from the Materials Project"}, "values": {"sites": {"Lu": {"Vzz_1e21_V_per_m2": -7.77, "asymmetry": 0.52, "Vzz_axis": "at right angles to c (towards a neighbouring P)", "isotope": "175Lu", "quadrupole_coupling_size_MHz": 656, "highest_NQR_line_MHz": 137}, "Ni": {"Vzz_1e21_V_per_m2": -1.55, "asymmetry": 0.22, "isotope": "61Ni", "quadrupole_coupling_size_MHz": 6.07, "highest_NQR_line_MHz": 3.06}, "P": {"Vzz_1e21_V_per_m2": 1.78, "asymmetry": 0.45}}}, "ground_state": {"method": "r²SCAN", "program": "our DFT code", "energy_above_hull_meV_per_atom": 0, "magnetic_order": "none"}, "notes_on_the_results": {"notes": ["At Ni and P, a coarser mesh of k-points may change the gradient by up to a quarter, or by 0.04 × 10²¹ V/m² where it is small."]}, "run_times": {"this_property": ["Our DFT code, r²SCAN single point with electric field gradients (14 atoms, 1,078 k-points): 23 s on 16 vCPUs (AMD EPYC).", "Our DFT code, r²SCAN single point with electric field gradients (14 atoms, 504 k-points): 34 s on 4 vCPUs (AMD EPYC).", "Together these used 8.4 vCPU-minutes."]}}